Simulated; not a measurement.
{"formula": "MgAgGa2", "space_group": "I4/mmm", "property": "electric field gradients and quadrupole couplings", "method": {"name": "r²SCAN", "program": "dft", "known_error": "In our tests on 74 crystals, 83 quadrupole couplings of various elements lay typically 10% from the measured ones, and within 25% four times in five, though small ones can be far off."}, "notes": ["The gradients are for atoms at rest. Vzz is the tensor's principal value of largest size. A coupling is the size of eQVzz/h, for the isotope's tabulated quadrupole moment Q (Stone, IAEA, INDC(NDS)-0833, 2021). A site's number counts its element's sites in the structure's order."], "caution": "Some of these results are doubtful; see the notes after them.", "values": {"sites": {"Mg": {"Vzz_1e21_V_per_m2": 0.11, "asymmetry": 0.0, "isotope": "25Mg", "quadrupole_coupling_size_MHz": 0.549, "highest_NQR_line_MHz": 0.165}, "Ag": {"Vzz_1e21_V_per_m2": null}, "Ga1": {"Vzz_1e21_V_per_m2": 2.61, "asymmetry": 0.48, "Vzz_axis": "at right angles to c", "isotope": "69Ga", "quadrupole_coupling_size_MHz": 10.8, "highest_NQR_line_MHz": 5.6}, "Ga2": {"Vzz_1e21_V_per_m2": 1.96, "asymmetry": 0.0, "Vzz_axis": "along c", "isotope": "69Ga", "quadrupole_coupling_size_MHz": 8.09, "highest_NQR_line_MHz": 4.05}}}, "structure": {"cell": {"a": 4.118, "c": 16.629}, "sites": [["Mg", "4e", 0, 0, 0.1259], ["Ag", "4d", 0, 0.5, 0.25], ["Ga", "4c", 0, 0.5, 0], ["Ga", "4e", 0, 0, 0.368]], "relaxed_in": "r²SCAN", "starting_structure": "a calculated one from the Alexandria database"}, "ground_state": {"method": "r²SCAN", "program": "dft", "energy_above_hull_meV_per_atom": 58, "magnetic_order": "none"}, "notes_on_the_results": {"notes": ["In 10²¹ V/m², Vzz comes out as −0.24 (asymmetry 0.00) at Ag. That isn't given as a value, since it changes much with the k-points.", "By Löwdin's projections, Ga1's p orbital along the axis of Vzz holds 0.60 electrons, and the two across it 0.78 each on average; Ga2's p orbital along the axis of Vzz holds 0.83 electrons, and the two across it 0.93 each on average. These counts move charge from anions to cations, so they compare only between sites with like neighbours, and to about 0.03 electron. In our tests an imbalance of under 0.2 electron followed the gradient poorly.", "At Mg, a coarser mesh of k-points may change the gradient by up to a quarter, or by 0.04 × 10²¹ V/m² where it is small.", "The remaining notes are on the crystal's structure and ground state.", "The crystal's relaxation began in space group Fmmm with 8 atoms in the primitive cell, and ended within 0.03 Å of the higher symmetry of space group I4/mmm."]}, "run_times": {"this_property": ["r²SCAN single point with electric field gradients (8 atoms, 3,087 k-points): 13 s on 16 vCPUs (AMD EPYC).", "r²SCAN single point with electric field gradients (8 atoms, 1,600 k-points): 22 s on 4 vCPUs (AMD EPYC).", "r²SCAN single point (8 atoms, 576 k-points): 18 s on 4 vCPUs (AMD EPYC).", "Together these used 6.1 vCPU-minutes."]}}